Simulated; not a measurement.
{"formula": "CuAuSn2Se4", "space_group": "Fmm2", "property": "orbital make-up of the electronic states", "method": {"name": "r²SCAN+rVV10, with Löwdin's projections of the states", "program": "our DFT code", "known_error": "In our tests on 61 crystals, our DFT code and VASP agreed within 0.05 eV on a centre and 1 point on a share nine times in ten, but another choice of orbitals often changes a share by 10 to 60% of itself, and typically moves a centre by 0.1 eV, or by 0.3 for an early metal's d and 0.7 for a metal's p."}, "notes": ["Our DFT code projects the states on free atoms' orbitals, made orthogonal by Löwdin's method, and our own script averages over energy, so counts and shares are approximate.", "A shell's centre is the mean energy of the middle 80% of its filled states, over all its element's atoms, and its marks are the means around their 10% and 90% points. Its count includes its share of the bonds, so a formally empty shell has one too.", "Energies are from the Fermi level, and states are counted down to −12 eV, or −17 for Sn 5s, Sn 5p and Se 4p. A shell may have gaps between its marks, so its centre is a mean and needn't be a level. Weight in a distant band can pull a mark far out, and the centre too.", "Densities of states are of both spins, and are converged to about 5%, except beside narrow peaks and in dips. Those at the Fermi level are averaged over about 0.1 eV, so beside a steep edge they take in its tail.", "The rest of the states lies in shells that aren't named, such as most elements' outer s, or in no orbital, as between the atoms. Most metals' empty p shells aren't projected on, so their neighbours' counts and shares take in part of that weight.", "These states are calculated without spin–orbit coupling, which would split Au 5d, Se 4p and Sn 5p."], "caution": "The crystal's structure or ground state is in some doubt; see the notes after the results.", "structure": {"cell": {"a": 8.406, "b": 10.779, "c": 8.645}, "sites": [["Cu", "4a", 0, 0, 0], ["Au", "4a", 0, 0, 0.3273], ["Sn", "8b", 0.25, 0.25, 0.2187], ["Se", "8c", 0, 0.2227, 0.0198], ["Se", "8d", 0.2132, 0, 0.7948]], "relaxed_in": "r²SCAN+rVV10", "starting_structure": "a calculated one from the Alexandria database"}, "values": {"filled_shells": {"Cu 3d": {"electrons_per_atom": 9.7, "centre_eV": -2.33, "lower_mark_eV": -3.7, "upper_mark_eV": -1.1}, "Au 5d": {"electrons_per_atom": 9.6, "centre_eV": -3.7, "lower_mark_eV": -5.3, "upper_mark_eV": -2.1}, "Sn 5s": {"electrons_per_atom": 1.7, "centre_eV": -6.52, "lower_mark_eV": -10.6, "upper_mark_eV": -1.3}, "Sn 5p": {"electrons_per_atom": 1.9, "centre_eV": null, "lower_mark_eV": null, "upper_mark_eV": -1.1}, "Se 4p": {"electrons_per_atom": 4.5, "centre_eV": -3.32, "lower_mark_eV": -6.3, "upper_mark_eV": -0.9}}, "states_at_the_fermi_level_per_eV_per_atom": 0.47, "mean_states_per_eV_per_atom_in_ranges_from_the_fermi_level": {"−1.5 to 0 eV": 0.52, "−0.3 to 0 eV": 0.56, "0 to 0.3 eV": 0.34, "0 to 1.5 eV": 0.18}, "shares_at_the_fermi_level_percent": {"Se 4p": 51, "Cu 3d": 21, "Sn 5p": 10, "Sn 5s": 7, "Au 5d": 5, "the rest": 7}, "states_at_the_fermi_level_per_eV_per_atom_of_its_element": {"Cu 3d": 0.79, "Au 5d": 0.18, "Sn 5s": 0.13, "Sn 5p": 0.19, "Se 4p": 0.48}}, "ground_state": {"method": "r²SCAN+rVV10", "program": "our DFT code", "energy_above_hull_meV_per_atom": 136, "magnetic_order": "none"}, "notes_on_the_results": {"notes": ["Part of Sn 5p lies far down, among the s bands, which pull its lower mark down to −13.6 eV, and can pull its centre too, which comes out at −4.74 eV, so neither is given as a value.", "Within 1.5 eV of the Fermi level the density of states, per eV and atom and averaged over about 0.1 eV, is highest (0.81) at the lower end of that range. Within 1.5 eV of the Fermi level it is lowest (0.026) at +1.20 eV.", "The remaining notes are on the crystal's structure and ground state.", "The crystal's relaxation moved far from the starting structure."]}, "run_times": {"this_property": ["Our DFT code, r²SCAN+rVV10 single point with density of states (8 atoms, 7×7×7 k-mesh, 13×13×13 k-mesh for the density of states): 47 s on 16 vCPUs (AMD EPYC)."]}}